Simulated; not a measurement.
{"formula": "ZnCr3(SO4)6", "space_group": "R3", "property": "orbital make-up of the electronic states", "method": {"name": "r²SCAN+U (U = 1 eV on Cr), with Löwdin's projections of the states", "program": "our DFT code", "known_error": "In our tests on eleven compounds of Cr to Ni, VASP's U, which acts on other orbitals than our DFT code's, gave the d states 1 to 9 points more of the valence edge, in one made the lowest empty state another band's, and moved the d states' centre up by up to 0.4 eV and the anion's p down by up to 0.6 in the five where those were compared, while another choice of orbitals often changes a share by 10 to 60% of itself."}, "notes": ["Our DFT code projects the states on free atoms' orbitals, made orthogonal by Löwdin's method, and our own script averages over energy, so counts and shares are approximate.", "A shell's centre is the mean energy of the middle 80% of its filled states, over all its element's atoms, and its marks are the means around their 10% and 90% points. Its count includes its share of the bonds, so a formally empty shell has one too.", "What a shell has below the lowest energy that is counted, as in the 2s bands of N, O and F, is left out, so its count can be short.", "In our tests against measurement (in arXiv:1505.05245 and arXiv:2007.11150), r²SCAN put the d states of Zn and Cd 1.6 to 3.2 eV too high.", "Energies are from the Fermi level, and states are counted down to −12 eV, or −17 for Zn 3d. A shell may have gaps between its marks, so its centre is a mean and needn't be a level. Weight in a distant band can pull a mark far out, and the centre too.", "The U lowers the filled states of the shell that it acts on and raises the empty ones, so these figures depend on its size.", "Densities of states are of both spins, and are converged to about 5%, except beside narrow peaks and in dips. Those at the Fermi level are averaged over about 0.1 eV, so beside a steep edge they take in its tail.", "The rest of the states lies in shells that aren't named, such as most elements' outer s, or in no orbital, as between the atoms. Most metals' empty p shells aren't projected on, so their neighbours' counts and shares take in part of that weight.", "The remaining notes are on the crystal's structure and ground state.", "r²SCAN+U can choose the wrong magnetic order, or give one to a crystal that really has none."], "caution": "The crystal's structure or ground state is in some doubt; see the notes after the results.", "structure": {"cell": {"a": 8.155, "c": 22.097}, "sites": [["Zn", "3a", 0, 0, -0.0019], ["Cr", "3a", 0, 0, 0.2072], ["Cr", "3a", 0, 0, 0.4946], ["Cr", "3a", 0, 0, 0.7007], ["S", "9b", 0.0009, 0.7098, 0.1006], ["S", "9b", 0.0529, 0.3779, 0.2681], ["O", "9b", 0.047, 0.8315, 0.4438], ["O", "9b", 0.0854, 0.8602, 0.7505], ["O", "9b", 0.0869, 0.8526, 0.0536], ["O", "9b", 0.1421, 0.6874, 0.825], ["O", "9b", 0.1478, 0.4611, 0.2101], ["O", "9b", 0.1619, 0.4669, 0.9302], ["O", "9b", 0.1853, 0.4255, 0.6138], ["O", "9b", 0.1992, 0.4441, 0.317]], "relaxed_in": "r²SCAN+U (U = 1 eV on Cr)", "starting_structure": "a calculated one from the Materials Project"}, "values": {"filled_shells": {"Zn 3d": {"electrons_per_atom": 10.0, "centre_eV": -3.83, "lower_mark_eV": -5.3, "upper_mark_eV": -2.0}, "Cr 3d": {"electrons_per_atom": 4.0, "centre_eV": -2.69, "lower_mark_eV": -7.1, "upper_mark_eV": -0.3}, "S 3p": {"electrons_per_atom": 1.2, "centre_eV": -6.75, "lower_mark_eV": -7.8, "upper_mark_eV": -3.2}, "O 2p": {"electrons_per_atom": 4.9, "centre_eV": -3.51, "lower_mark_eV": -7.8, "upper_mark_eV": -0.8}}, "states_at_the_fermi_level_per_eV_per_atom": 0.2, "mean_states_per_eV_per_atom_in_ranges_from_the_fermi_level": {"−1.5 to 0 eV": 0.67, "−0.3 to 0 eV": 0.33, "0 to 0.3 eV": 0.098, "0 to 1.5 eV": 0.02}, "shares_at_the_fermi_level_percent": {"O 2p": 61, "Cr 3d": 35, "Zn 3d": 1, "the rest": 3}, "states_at_the_fermi_level_per_eV_per_atom_of_its_element": {"Zn 3d": 0.092, "Cr 3d": 0.79, "S 3p": 0.004, "O 2p": 0.17}}, "ground_state": {"method": "r²SCAN+U", "program": "our DFT code", "energy_above_hull_meV_per_atom": 18, "magnetic_order": "ferromagnetic"}, "notes_on_the_results": {"notes": ["Within 1.5 eV of the Fermi level the density of states, per eV and atom and averaged over about 0.1 eV, is highest (0.89) at −1.10 eV. It stays above half of that from −1.68 to −0.33 eV, which reaches beyond those 1.5 eV. Within 1.5 eV of the Fermi level it is lowest (0.000) at the upper end of that range.", "The remaining notes are on the crystal's structure and ground state.", "The electrons with a U may settle in several states, and this is the lowest that a search found in this cell.", "The ground state's Fermi level lies about 0.1 eV below a gap of about 2.7 eV, with 1 hole between them for every 34 atoms. A functional without exact exchange, or a high symmetry, can spread out a carrier that the real crystal traps.", "The crystal comes out as a metal with its U, which suits insulators: a U favours moments, and an order of charges or orbitals that would open a gap can be missed."]}, "run_times": {"this_property": ["Our DFT code, r²SCAN+U single point with density of states (34 atoms, 6×6×6 k-mesh, 10×10×10 k-mesh for the density of states, spin-polarised): 9.6 min on 16 vCPUs (AMD EPYC)."]}}